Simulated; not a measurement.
{"formula": "C6H4BrNO", "space_group": "P2_1/c", "property": "effective masses", "method": {"name": "r²SCAN+rVV10 without spin–orbit coupling or phonons, as the bare bands' conductivity masses, averaged over each edge's carriers at 300 K", "program": "The DFT code and BoltzTraP2 26.3.1"}, "notes": ["A carrier's mass is the harmonic mean over directions.", "The distance to the next band is the least at one k-point, among the states within 0.1 eV of the edge.", "A density-of-states mass gives the effective density of states at 300 K, and can lie under the conductivity mass where a band isn't parabolic.", "Values are capped at 50 mₑ. A heavier mass is only rough, and the interpolation's noise can make it far too light.", "Coordinates of k are in the reciprocal axes of the conventional cell.", "The remaining notes are on the crystal's structure and ground state.", "In a crystal of molecules, the gap in r²SCAN+rVV10 was typically 35 to 45% narrower than by G₀W₀ in our tests."], "caution": "Some of these results are doubtful; see the notes after them.", "structure": {"cell": {"a": 15.007, "b": 6.179, "c": 6.556, "beta": 97.51}, "sites": [["C", "4e", 0.078, 0.1444, 0.1495], ["C", "4e", 0.1615, 0.2278, 0.65], ["C", "4e", 0.1611, 0.0031, 0.6404], ["C", "4e", 0.2431, 0.6033, 0.1462], ["C", "4e", 0.3132, 0.2417, 0.6679], ["C", "4e", 0.3217, 0.0174, 0.6606], ["H", "4e", 0.0884, 0.5321, 0.6647], ["H", "4e", 0.0978, 0.5825, 0.1302], ["H", "4e", 0.246, 0.7212, 0.641], ["H", "4e", 0.3868, 0.5591, 0.1653], ["O", "4e", 0.0037, 0.2247, 0.1347], ["N", "4e", 0.2373, 0.1535, 0.1635], ["Br", "4e", 0.4191, 0.0821, 0.1878]], "relaxed_in": "r²SCAN+rVV10", "starting_structure": "a measured one from the Crystallography Open Database"}, "values": {"electron_mass_mₑ": 12, "electron_masses_by_direction_mₑ": {"along b": 6.8, "along c": 11, "normal to the bc plane": "over 50"}, "electron_density_of_states_mass_mₑ": 9.5, "effective_density_of_conduction_states_at_300_K_per_cm3": 7.3e+20, "conduction_bottom_at": "zone-boundary point k = (0.5, 0, 0)", "distance_to_the_next_conduction_band_eV": 0.0, "hole_mass_mₑ": 18, "hole_masses_by_direction_mₑ": {"along b": 6.2, "at 8° from c": "over 50", "at 8° from the normal to the bc plane": "over 50"}, "hole_density_of_states_mass_mₑ": 19, "effective_density_of_valence_states_at_300_K_per_cm3": 2.1e+21, "valence_top_at": "zone-boundary point k = (0, 0.5, 0.5)", "distance_to_the_next_valence_band_eV": 0.0}, "ground_state": {"method": "r²SCAN+rVV10", "program": "dft", "energy_above_hull_meV_per_atom": 367, "magnetic_order": "none"}, "notes_on_the_results": {"notes": ["Electrons, whose edge lies at the zone-boundary point k = (0.5, 0, 0): 6.81 mₑ along b, 11.1 along c and 180 normal to the bc plane, with a harmonic mean of 12.4. Their density-of-states mass, with all bands and valleys, is 9.46 mₑ. At the edge's own wavevector, the next band lies 0.07 eV higher. Among the states within 0.1 eV of the edge, that vertical distance falls to zero.", "Holes, whose edge lies at the zone-boundary point k = (0, 0.5, 0.5): 6.15 mₑ along b, 220 at 8° from c and 470 at 8° from the normal to the bc plane, with a harmonic mean of 17.7. Their density-of-states mass, with all bands and valleys, is 18.9 mₑ. Two bands meet at the edge, to within 5 meV.", "HSE06 puts the valence top at zone-boundary point k = (0.5, 0, 0), so the holes' masses may differ from these.", "The remaining notes are on the crystal's structure and ground state.", "Its volume ends 7% smaller than in the measured structure from which it began. The calculation leaves out thermal and zero-point expansion."], "on_the_method": {"known_error": "We have no test on crystals of molecules or on bands as narrow as its electrons' and holes', whose masses depend strongly on the functional, and whose real carriers often hop as small polarons."}}, "run_times": {"this_property": ["r²SCAN+rVV10 single point with band energies, 6 runs (52 atoms, 18 k-points): from 5 s (bands at 1 k-point) to 49 s (bands at 320 k-points) on 16 vCPUs, summing to 2.5 min.", "BoltzTraP2, band interpolation and Boltzmann transport (52 atoms, 10 bands, 240 irreducible k-points): 4 s on 4 vCPUs (AMD EPYC).", "Together these used 39 vCPU-minutes."]}}